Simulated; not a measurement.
{"formula": "LaPdSi2", "space_group": "Cmcm", "property": "orbital make-up of the electronic states", "method": {"name": "r²SCAN, with Löwdin's projections of the states", "program": "our DFT code", "known_error": "In our tests on 61 crystals, our DFT code and VASP agreed within 0.05 eV on a centre and 1 point on a share nine times in ten, but another choice of orbitals often changes a share by 10 to 60% of itself, and typically moves a centre by 0.1 eV, or by 0.3 for an early metal's d and 0.7 for a metal's p."}, "notes": ["Our DFT code projects the states on free atoms' orbitals, made orthogonal by Löwdin's method, and our own script averages over energy, so counts and shares are approximate.", "A shell's centre is the mean energy of the middle 80% of its filled states, over all its element's atoms, and its marks are the means around their 10% and 90% points. Its count includes its share of the bonds, so a formally empty shell has one too.", "Energies are from the Fermi level, and states are counted down to −12 eV, or −17 for La 5d and Si 3p. A shell may have gaps between its marks, so its centre is a mean and needn't be a level. Weight in a distant band can pull a mark far out, and the centre too.", "Densities of states are of both spins, and are converged to about 5%, except beside narrow peaks and in dips. Those at the Fermi level are averaged over about 0.1 eV, so beside a steep edge they take in its tail.", "The rest of the states lies in shells that aren't named, such as most elements' outer s, or in no orbital, as between the atoms. Most metals' empty p shells aren't projected on, so their neighbours' counts and shares take in part of that weight.", "The d shell of La is wide enough to take in part of the neighbours' states, so its weight in the filled states and at the Fermi level can be too high.", "The f shell of La is empty in the free atom, so its count is mixed in from other states, and its weight in the filled states and at the Fermi level depends much on the projection."], "values": {"filled_shells": {"La 5d": {"electrons_per_atom": 2.2, "centre_eV": -2.54, "lower_mark_eV": -7.9, "upper_mark_eV": -0.4}, "La 4f": {"electrons_per_atom": 0.2, "centre_eV": -1.84, "lower_mark_eV": -5.8, "upper_mark_eV": -0.2}, "Pd 4d": {"electrons_per_atom": 9.2, "centre_eV": -4.26, "lower_mark_eV": -5.9, "upper_mark_eV": -2.4}, "Si 3p": {"electrons_per_atom": 2.8, "centre_eV": -3.21, "lower_mark_eV": -7.1, "upper_mark_eV": -0.8}}, "states_at_the_fermi_level_per_eV_per_atom": 0.37, "mean_states_per_eV_per_atom_in_ranges_from_the_fermi_level": {"−1.5 to 0 eV": 0.52, "−0.3 to 0 eV": 0.41, "0 to 0.3 eV": 0.35, "0 to 1.5 eV": 0.34}, "shares_at_the_fermi_level_percent": {"Si 3p": 35, "La 5d": 32, "Pd 4d": 13, "La 4f": 6, "the rest": 13}, "states_at_the_fermi_level_per_eV_per_atom_of_its_element": {"La 5d": 0.48, "La 4f": 0.085, "Pd 4d": 0.2, "Si 3p": 0.27}}, "structure": {"cell": {"a": 4.344, "b": 17.101, "c": 4.243}, "sites": [["La", "4c", 0, 0.1055, 0.25], ["Pd", "4c", 0, 0.3199, 0.25], ["Si", "4c", 0, 0.464, 0.25], ["Si", "4c", 0, 0.7506, 0.25]], "relaxed_in": "r²SCAN", "starting_structure": "a calculated one from the Alexandria database"}, "ground_state": {"method": "r²SCAN", "program": "our DFT code", "energy_above_hull_meV_per_atom": 16, "magnetic_order": "none"}, "notes_on_the_results": {"notes": ["Within 1.5 eV of the Fermi level the density of states, per eV and atom and averaged over about 0.1 eV, is highest (0.62) at −1.25 eV. Within 1.5 eV of the Fermi level it is lowest (0.26) at +0.75 eV."]}, "run_times": {"this_property": ["Our DFT code, r²SCAN single point with density of states (8 atoms, 9×9×9 k-mesh, 16×16×16 k-mesh for the density of states): 28 s on 16 vCPUs (AMD EPYC)."]}}